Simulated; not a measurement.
{"material": "GdB₆ on Ge(110)", "family": "metallic compounds on silicon and germanium", "design": {"semiconductor": "Ge", "face": "(110)", "contact": "GdB6"}, "name": "GdB₆ on Ge(110)", "semiconductor": "Ge", "semiconductor_face": "(110)", "contact": "GdB6", "contact_structure": "relaxed from COD 1009053", "contact_space_group": "Pm-3m", "spin": "none, so any magnetic order is left out", "terminating_element": null, "segregated_element": null, "method": "Periodic cells of alternating semiconductor and contact, each with two interfaces and its own orientation of the contact, which takes the strain. The learned potential PET-MAD chose each cell's endings and arrangement. Our DFT code then relaxed all but the semiconductor's middle in r²SCAN (PAW, 480 eV). A barrier joins r²SCAN's Fermi level to the bulk's HSE06 band edges through the electrostatic potential in that middle, with spin–orbit coupling in the valence edge. It and the interface energy are means of the cell's two interfaces. The interface energy is against the bulk semiconductor and the strained contact, whose strain energy is the learned potential's, at the chemical potentials given, which are in the middle of any range that is left free, and against the pure element for any added atoms. That with no reservoir has each cell at the potentials that favour it least, of those that the two crystals allow. A relaxation has settled once its forces are under 0.12 eV/Å and the next step promises under 0.03 eV, or once they are under 0.35 eV/Å and two steps have gained under 0.03 eV.", "check_against_measurements": {"summary": "This method failed its comparison with measurements on such contacts. Against published barriers of 12 compound contacts on Si and Ge, half of them sputtered nitrides and most with one reading, it was 0.30 eV off (root mean square). The difference between two contacts was 0.36 eV off, which is worse than the 0.26 eV of predicting none, and had the right sign in only 7 of 18 pairs that differ by 0.2 eV or more. Three of the nitrides, including the worst miss, had an amorphous layer at the interface, which the calculation lacks, but it fails without them too. SiGe and interface energies are unchecked. So these values are this method's, and aren't known to be a real contact's.", "properties": {}}, "known_limit": "In the comparison with measurements, six of the seven contacts on Ge whose electron barriers were calculated under 0.35 eV measure 0.49 to 0.60 eV. So a low calculated electron barrier on Ge, or a high one for holes, is probably not a real contact's. Where our DFT code holds a lanthanide's 4f shell in the core, it uses pslibrary's PAW files with an added f projector. That projector was set by agreement with VASP, so a repeat in VASP isn't wholly independent.", "notes": ["the 4f electrons of Gd are held in the core, as for a trivalent atom", "every interface is clean and at 0 K; the search lets the outer 3 to 4 Å of each crystal mix, which for a reactive metal can take up most or all of the contact, as that may be only 11 Å thick", "the search is short and can miss the lowest arrangement, and the barriers have no image lowering or band bending", "the k-mesh is shifted to leave out the zone's centre, so states at a band's very edge aren't sampled; a negative barrier means that the Fermi level lies in the band, and its size is rough", "VASP supplied the band edges' small steps from the k-mesh to the true extrema, and the spin–orbit shift", "the learned potential was given Y in place of Gd"], "caution": "Some of these results are doubtful; see the notes after them.", "electron_barrier_eV": 0.39, "hole_barrier_eV": 0.26, "hse06_band_gap_eV": 0.65, "interface_energy_J_per_m2": 1.23, "interface_energy_with_no_reservoir_J_per_m2": 1.88, "values_are": "means over the cells", "cells_without_a_result": 0, "barrier_standard_error_eV": 0.12, "barrier_standard_error_is": "from these cells' scatter", "chemical_potentials_against_the_elements_eV": {"Ge": 0.0, "Gd": -1.75, "B": -0.29}, "cells": [{"contact_face": "(100)", "contact_strains_percent": [4.0, -2.0], "area_angstrom2": 68.3, "formula": "B72Gd16Ge79", "electron_barrier_eV": 0.48, "hole_barrier_eV": 0.17, "interface_energy_J_per_m2": 0.97, "k_mesh": [6, 2, 1], "largest_force_eV_per_angstrom": 0.139, "relaxation_settled": true, "thickest_mixed_layer_angstrom": 0.0, "contact_atoms": 88, "contact_atoms_over_3.6_angstrom_from_the_semiconductors": 54, "structure_from_the_learned_potential": {"lattice_angstrom": [[0.0, 5.676, 0.0], [-12.04, 0.0, 0.0], [4.343, -1.209, 39.794]], "species": ["B", "B", "B", "B", "B", "B", "B", "B", "B", "B", "B", "B", "B", "B", "B", "B", "B", "B", "B", "B", "B", "B", "B", "B", "Gd", "Gd", "Gd", "Gd", "Ge", "Ge", "Ge", "Ge", "Ge", "Ge", "Ge", "Ge", "Ge", "Ge", "Ge", "Ge", "Ge", "Ge", "Ge", "Ge", "Ge", "Ge", "Ge", "Ge", "Ge", "Ge", "Ge", "Ge", "Ge", "Ge", "Ge", "Ge", "Ge", "Ge", "Ge", "Ge", "Ge", "Ge", "Ge", "Ge", "Ge", "Ge", "Ge", "Ge", "Ge", "Ge", "Ge", "Ge", "Ge", "Ge", "Ge", "Ge", "Ge", "Ge", "Ge", "Ge", "Ge", "Ge", "Ge", "Ge", "Ge", "Ge", "Ge", "Ge", "Ge", "Ge", "Ge", "Ge", "Ge", "Ge", "Ge", "Ge", "Ge", "Ge", "Ge", "Ge", "Ge", "Ge", "Ge", "Ge", "Ge", "Ge", "Ge", "Gd", "Gd", "Gd", "Gd", "B", "B", "B", "B", "B", "B", "B", "B", "B", "B", "B", "B", "B", "B", "B", "B", "B", "B", "B", "B", "B", "B", "B", "B", "Gd", "Gd", "Gd", "Gd", "B", "B", "B", "B", "B", "B", "B", "B", "B", "B", "B", "B", "B", "B", "B", "B", "B", "B", "B", "B", "B", "B", "B", "B", "Gd", "Gd", "Gd", "Gd"], "cartesian_positions_angstrom": [[-3.99, 4.936, -16.295], [-7.035, 2.11, -16.209], [-0.94, 2.113, -16.24], [-10.004, 4.958, -16.19], [-4.877, 4.047, -15.093], [-3.117, 4.057, -15.091], [-6.121, 2.97, -15.041], [-1.874, 2.978, -15.068], [-3.096, 0.102, -15.072], [-4.902, 0.106, -15.069], [-6.135, 1.222, -15.025], [-1.866, 1.22, -15.055], [-9.13, 4.093, -14.951], [-9.138, 0.159, -14.955], [-10.901, 0.165, -14.968], [-10.906, 4.083, -14.963], [-7.881, 3.002, -14.957], [-0.116, 2.994, -14.969], [-7.908, 1.265, -14.951], [-0.091, 1.27, -14.967], [-4.004, 4.919, -13.804], [-6.907, 2.121, -13.689], [-1.105, 2.117, -13.711], [-10.031, 4.964, -13.653], [-3.996, 2.02, -13.553], [-7.159, 5.032, -13.317], [-10.027, 2.087, -13.303], [-0.842, 5.034, -13.325], [-4.019, 4.218, -11.826], [-6.4, 2.843, -11.732], [-1.609, 2.841, -11.75], [-10.035, 4.449, -11.581], [-10.033, 1.725, -10.208], [-8.236, -0.009, -10.173], [-11.827, -0.014, -10.168], [-1.898, 1.276, -9.957], [-6.121, 1.279, -9.941], [-4.011, 5.681, -9.904], [-8.077, 4.306, -8.074], [-11.987, 4.302, -8.073], [-10.03, 2.852, -8.035], [-1.936, 2.824, -8.025], [-6.086, 2.831, -8.017], [-4.008, 4.174, -7.983], [-2.007, 1.419, -6.02], [-10.033, 1.419, -6.02], [-6.02, 1.419, -6.02], [0.0, 0.0, -6.02], [-8.027, 0.0, -6.02], [-4.013, 0.0, -6.02], [0.0, 4.257, -4.013], [-8.027, 4.257, -4.013], [-4.013, 4.257, -4.013], [-10.033, 2.838, -4.013], [-6.02, 2.838, -4.013], [-2.007, 2.838, -4.013], [-10.033, 1.419, -2.007], [-6.02, 1.419, -2.007], [-2.007, 1.419, -2.007], [-8.027, 0.0, -2.007], [-4.013, 0.0, -2.007], [0.0, 0.0, -2.007], [-8.027, 4.257, 0.0], [-4.013, 4.257, 0.0], [0.0, 4.257, 0.0], [-6.02, 2.838, 0.0], [-2.007, 2.838, 0.0], [-10.033, 2.838, 0.0], [-6.02, 1.419, 2.007], [-2.007, 1.419, 2.007], [-10.033, 1.419, 2.007], [-4.013, 0.0, 2.007], [0.0, 0.0, 2.007], [-8.027, 0.0, 2.007], [-4.013, 4.257, 4.013], [0.0, 4.257, 4.013], [-8.027, 4.257, 4.013], [-2.007, 2.838, 4.013], [-10.033, 2.838, 4.013], [-6.02, 2.838, 4.013], [-2.007, 1.419, 6.02], [-10.033, 1.419, 6.02], [-6.02, 1.419, 6.02], [0.0, 0.0, 6.02], [-8.027, 0.0, 6.02], [-4.013, 0.0, 6.02], [-8.07, 4.188, 7.984], [-1.945, 2.884, 7.988], [-3.982, 4.239, 8.035], [-10.107, 2.841, 8.014], [-6.02, 2.838, 8.07], [-12.037, 4.369, 8.088], [-8.094, 5.624, 9.937], [-1.866, 1.462, 9.974], [-3.935, 0.059, 9.985], [-10.144, 1.382, 10.001], [-6.055, 1.302, 10.037], [-0.022, 5.493, 10.312], [-1.917, 2.813, 12.092], [-8.183, 4.416, 12.1], [-3.692, 4.622, 12.176], [-10.0, 2.642, 12.159], [-6.134, 1.518, 12.454], [-11.899, 4.023, 13.121], [-5.862, 3.858, 13.191], [-8.568, 0.941, 13.274], [-2.466, 0.778, 13.404], [-11.84, 0.862, 14.914], [-2.645, 3.718, 15.014], [-8.737, 3.769, 15.005], [-5.599, 0.915, 15.099], [-11.803, 3.68, 15.288], [-5.732, 3.772, 15.352], [-8.702, 0.898, 15.352], [-2.74, 0.906, 15.426], [-10.867, 4.597, 16.554], [-10.858, 2.858, 16.569], [-9.616, 1.768, 16.596], [-9.624, 0.027, 16.598], [-0.59, 4.595, 16.616], [-6.608, 2.874, 16.641], [-4.829, 4.604, 16.656], [-4.826, 2.883, 16.656], [-0.584, 2.842, 16.639], [-6.603, 4.619, 16.658], [-7.847, 1.774, 16.633], [-7.841, 0.038, 16.64], [-1.813, 1.75, 16.678], [-3.588, 0.018, 16.698], [-1.821, 0.019, 16.682], [-3.586, 1.784, 16.706], [-11.697, 3.731, 17.814], [-5.71, 3.74, 17.874], [-8.732, 0.904, 17.842], [-2.684, 0.891, 17.908], [-11.402, 0.92, 18.665], [-8.396, 3.748, 18.783], [-5.382, 0.906, 18.809], [-2.351, 3.738, 18.736], [-11.663, 3.741, 19.441], [-8.665, 0.903, 19.468], [-5.651, 3.737, 19.504], [-2.652, 0.897, 19.522], [-0.51, 4.62, 20.679], [-9.534, 1.783, 20.699], [-6.529, 4.62, 20.731], [-3.522, 1.783, 20.741], [-0.509, 2.853, 20.679], [-9.537, 0.019, 20.699], [-6.53, 2.858, 20.735], [-3.526, 0.017, 20.741], [-10.779, 4.608, 20.672], [-7.767, 1.769, 20.701], [-4.763, 4.606, 20.736], [-1.752, 1.764, 20.73], [-10.776, 2.87, 20.673], [-7.766, 0.033, 20.7], [-4.76, 2.872, 20.74], [-1.753, 0.029, 20.733], [-11.665, 3.739, 21.887], [-8.639, 0.899, 21.927], [-5.648, 3.743, 21.971], [-2.652, 0.895, 21.964], [-11.374, 0.906, 22.639], [-8.345, 3.758, 22.79], [-5.368, 0.92, 22.771], [-2.37, 3.732, 22.698]]}, "structure_relaxed_in_r2scan": {"lattice_angstrom": [[0.0, 5.676, 0.0], [-12.04, 0.0, 0.0], [4.222, -1.277, 39.896]], "species": ["B", "B", "B", "B", "B", "B", "B", "B", "B", "B", "B", "B", "B", "B", "B", "B", "B", "B", "B", "B", "B", "B", "B", "B", "Gd", "Gd", "Gd", "Gd", "Ge", "Ge", "Ge", "Ge", "Ge", "Ge", "Ge", "Ge", "Ge", "Ge", "Ge", "Ge", "Ge", "Ge", "Ge", "Ge", "Ge", "Ge", "Ge", "Ge", "Ge", "Ge", "Ge", "Ge", "Ge", "Ge", "Ge", "Ge", "Ge", "Ge", "Ge", "Ge", "Ge", "Ge", "Ge", "Ge", "Ge", "Ge", "Ge", "Ge", "Ge", "Ge", "Ge", "Ge", "Ge", "Ge", "Ge", "Ge", "Ge", "Ge", "Ge", "Ge", "Ge", "Ge", "Ge", "Ge", "Ge", "Ge", "Ge", "Ge", "Ge", "Ge", "Ge", "Ge", "Ge", "Ge", "Ge", "Ge", "Ge", "Ge", "Ge", "Ge", "Ge", "Ge", "Ge", "Ge", "Ge", "Ge", "Ge", "Gd", "Gd", "Gd", "Gd", "B", "B", "B", "B", "B", "B", "B", "B", "B", "B", "B", "B", "B", "B", "B", "B", "B", "B", "B", "B", "B", "B", "B", "B", "Gd", "Gd", "Gd", "Gd", "B", "B", "B", "B", "B", "B", "B", "B", "B", "B", "B", "B", "B", "B", "B", "B", "B", "B", "B", "B", "B", "B", "B", "B", "Gd", "Gd", "Gd", "Gd"], "cartesian_positions_angstrom": [[-4.052, 5.017, -16.33], [-7.082, 2.186, -16.256], [-0.994, 2.186, -16.289], [-10.053, 5.022, -16.238], [-4.928, 4.13, -15.113], [-3.158, 4.131, -15.126], [-6.159, 3.05, -15.068], [-1.923, 3.051, -15.102], [-3.128, 0.17, -15.099], [-4.959, 0.17, -15.085], [-6.167, 1.299, -15.064], [-1.916, 1.299, -15.097], [-9.16, 4.164, -14.971], [-9.167, 0.232, -14.99], [-10.954, 0.233, -15.0], [-10.96, 4.164, -14.988], [-7.929, 3.068, -14.972], [-0.152, 3.069, -15.002], [-7.953, 1.342, -14.984], [-0.128, 1.342, -15.007], [-4.031, 4.984, -13.814], [-6.938, 2.194, -13.71], [-1.146, 2.195, -13.742], [-10.068, 5.046, -13.684], [-4.029, 2.1, -13.564], [-7.129, 5.078, -13.334], [-10.064, 2.159, -13.281], [-0.968, 5.076, -13.373], [-4.021, 4.249, -11.817], [-6.445, 2.866, -11.743], [-1.609, 2.865, -11.765], [-10.08, 4.603, -11.629], [-10.024, 1.79, -10.184], [-8.276, 0.015, -10.1], [-11.796, 0.044, -10.076], [-1.912, 1.297, -9.986], [-6.126, 1.289, -9.976], [-4.017, 5.677, -9.9], [-8.07, 4.292, -8.053], [-11.996, 4.291, -8.051], [-10.031, 2.871, -7.999], [-1.946, 2.82, -8.027], [-6.083, 2.82, -8.024], [-4.014, 4.172, -7.979], [-2.007, 1.419, -6.02], [-10.033, 1.419, -6.02], [-6.02, 1.419, -6.02], [0.0, 0.0, -6.02], [-8.027, 0.0, -6.02], [-4.013, 0.0, -6.02], [0.0, 4.257, -4.013], [-8.027, 4.257, -4.013], [-4.013, 4.257, -4.013], [-10.033, 2.838, -4.013], [-6.02, 2.838, -4.013], [-2.007, 2.838, -4.013], [-10.033, 1.419, -2.007], [-6.02, 1.419, -2.007], [-2.007, 1.419, -2.007], [-8.027, 0.0, -2.007], [-4.013, 0.0, -2.007], [0.0, 0.0, -2.007], [-8.027, 4.257, 0.0], [-4.013, 4.257, 0.0], [0.0, 4.257, 0.0], [-6.02, 2.838, 0.0], [-2.007, 2.838, 0.0], [-10.033, 2.838, 0.0], [-6.02, 1.419, 2.007], [-2.007, 1.419, 2.007], [-10.033, 1.419, 2.007], [-4.013, 0.0, 2.007], [0.0, 0.0, 2.007], [-8.027, 0.0, 2.007], [-4.013, 4.257, 4.013], [0.0, 4.257, 4.013], [-8.027, 4.257, 4.013], [-2.007, 2.838, 4.013], [-10.033, 2.838, 4.013], [-6.02, 2.838, 4.013], [-2.007, 1.419, 6.02], [-10.033, 1.419, 6.02], [-6.02, 1.419, 6.02], [0.0, 0.0, 6.02], [-8.027, 0.0, 6.02], [-4.013, 0.0, 6.02], [-8.081, 4.193, 7.974], [-1.96, 2.872, 8.005], [-3.991, 4.247, 8.031], [-10.111, 2.834, 8.01], [-6.029, 2.859, 8.05], [-12.044, 4.355, 8.077], [-8.095, 5.658, 9.903], [-1.854, 1.423, 9.979], [-3.948, 0.08, 9.971], [-10.173, 1.361, 9.979], [-6.066, 1.337, 10.004], [-0.027, 5.433, 10.333], [-1.956, 2.767, 12.104], [-8.276, 4.504, 12.087], [-3.752, 4.593, 12.151], [-10.041, 2.673, 12.123], [-6.183, 1.594, 12.417], [-11.948, 4.004, 13.188], [-5.946, 3.927, 13.224], [-8.622, 0.983, 13.293], [-2.735, 0.81, 13.407], [-11.979, 0.9, 14.902], [-2.761, 3.734, 15.015], [-8.856, 3.767, 14.991], [-5.686, 0.942, 15.045], [-11.878, 3.686, 15.32], [-5.816, 3.779, 15.368], [-8.781, 0.916, 15.362], [-2.837, 0.904, 15.43], [-10.958, 4.612, 16.574], [-10.956, 2.856, 16.606], [-9.726, 1.771, 16.605], [-9.73, 0.04, 16.595], [-0.693, 4.601, 16.633], [-6.718, 2.9, 16.65], [-4.919, 4.62, 16.684], [-4.908, 2.901, 16.682], [-0.683, 2.855, 16.66], [-6.71, 4.628, 16.665], [-7.938, 1.788, 16.655], [-7.931, 0.05, 16.652], [-1.902, 1.758, 16.679], [-3.693, 0.039, 16.714], [-1.907, 0.026, 16.7], [-3.689, 1.791, 16.725], [-11.81, 3.743, 17.859], [-5.837, 3.755, 17.901], [-8.855, 0.909, 17.869], [-2.79, 0.904, 17.932], [-11.794, 0.887, 18.484], [-8.916, 3.763, 18.537], [-5.852, 0.9, 18.634], [-2.688, 3.766, 18.573], [-11.825, 3.753, 19.494], [-8.841, 0.913, 19.508], [-5.823, 3.748, 19.543], [-2.807, 0.915, 19.558], [-0.681, 4.623, 20.724], [-9.708, 1.786, 20.747], [-6.704, 4.622, 20.765], [-3.7, 1.782, 20.772], [-0.68, 2.879, 20.73], [-9.707, 0.039, 20.744], [-6.706, 2.88, 20.766], [-3.697, 0.039, 20.77], [-10.954, 4.622, 20.732], [-7.946, 1.784, 20.738], [-4.939, 4.618, 20.774], [-1.93, 1.783, 20.78], [-10.955, 2.878, 20.733], [-7.944, 0.042, 20.735], [-4.94, 2.879, 20.773], [-1.931, 0.042, 20.774], [-11.845, 3.754, 21.942], [-8.809, 0.912, 21.969], [-5.827, 3.744, 22.011], [-2.837, 0.914, 22.005], [-11.839, 0.906, 22.825], [-8.675, 3.748, 22.986], [-5.838, 0.936, 22.997], [-2.96, 3.745, 23.034]]}}, {"contact_face": "(110)", "contact_strains_percent": [-2.0, -2.0], "area_angstrom2": 45.6, "formula": "B60Gd10Ge56", "electron_barrier_eV": 0.16, "hole_barrier_eV": 0.49, "interface_energy_J_per_m2": 1.27, "k_mesh": [4, 4, 1], "largest_force_eV_per_angstrom": 0.087, "relaxation_settled": true, "thickest_mixed_layer_angstrom": 0.0, "contact_atoms": 70, "contact_atoms_over_3.6_angstrom_from_the_semiconductors": 50, "structure_from_the_learned_potential": {"lattice_angstrom": [[4.013, 5.676, 0.0], [-4.013, 5.676, 0.0], [-2.003, -2.839, 42.908]], "species": ["B", "B", "B", "B", "B", "B", "B", "B", "Gd", "Gd", "B", "B", "B", "B", "B", "B", "B", "B", "Ge", "Ge", "Ge", "Ge", "Ge", "Ge", "Ge", "Ge", "Ge", "Ge", "Ge", "Ge", "Ge", "Ge", "Ge", "Ge", "Ge", "Ge", "Ge", "Ge", "Ge", "Ge", "Ge", "Ge", "Ge", "Ge", "Ge", "Ge", "Ge", "Ge", "Ge", "Ge", "Ge", "Ge", "Ge", "Ge", "Ge", "Ge", "Ge", "Ge", "Ge", "Ge", "Ge", "Ge", "Ge", "Ge", "Ge", "Ge", "Ge", "Ge", "Ge", "Ge", "Ge", "Ge", "Ge", "Ge", "B", "B", "B", "B", "B", "B", "B", "B", "Gd", "Gd", "B", "B", "B", "B", "B", "B", "B", "B", "B", "B", "Gd", "Gd", "B", "B", "B", "B", "B", "B", "B", "B", "B", "B", "B", "B", "Gd", "Gd", "B", "B", "B", "B", "B", "B", "B", "B", "B", "B", "B", "B", "Gd", "Gd", "B", "B"], "cartesian_positions_angstrom": [[-1.012, 1.596, -18.676], [-0.982, 5.515, -18.674], [-1.012, 7.272, -18.676], [3.031, 5.515, -18.674], [3.037, 4.425, -17.456], [-0.976, 4.425, -17.456], [-1.014, 2.687, -17.459], [-1.013, 8.362, -17.459], [1.003, 6.4, -16.892], [-3.01, 6.401, -16.892], [0.211, 3.492, -16.591], [0.211, 9.168, -16.591], [1.813, 3.616, -16.59], [-2.2, 3.616, -16.59], [-0.88, 10.098, -15.692], [-1.111, 2.682, -15.691], [-1.111, 8.358, -15.691], [-0.88, 4.422, -15.692], [2.122, 7.181, -14.081], [-1.892, 7.181, -14.081], [3.906, 5.594, -14.074], [-0.108, 5.594, -14.074], [2.005, 8.523, -12.048], [2.005, 2.847, -12.047], [0.016, 9.923, -12.043], [0.016, 4.247, -12.043], [-2.004, 7.094, -10.046], [2.01, 7.094, -10.046], [0.003, 5.679, -10.046], [0.002, 11.354, -10.046], [2.009, 2.837, -8.034], [2.009, 8.512, -8.034], [0.002, 4.26, -8.033], [0.003, 9.936, -8.033], [-2.007, 7.095, -6.02], [2.007, 7.095, -6.02], [-4.013, 5.676, -6.02], [0.0, 5.676, -6.02], [0.0, 9.932, -4.013], [0.0, 4.257, -4.013], [-2.007, 8.514, -4.013], [-2.007, 2.838, -4.013], [-2.007, 7.095, -2.007], [2.007, 7.095, -2.007], [-4.013, 5.676, -2.007], [0.0, 5.676, -2.007], [0.0, 9.932, 0.0], [0.0, 4.257, 0.0], [-2.007, 8.514, 0.0], [-2.007, 2.838, 0.0], [-2.007, 7.095, 2.007], [2.007, 7.095, 2.007], [-4.013, 5.676, 2.007], [0.0, 5.676, 2.007], [0.0, 9.932, 4.013], [0.0, 4.257, 4.013], [-2.007, 8.514, 4.013], [-2.007, 2.838, 4.013], [-2.007, 7.095, 6.02], [2.007, 7.095, 6.02], [-4.013, 5.676, 6.02], [0.0, 5.676, 6.02], [-0.002, 9.931, 8.031], [-0.003, 4.256, 8.031], [2.004, 2.838, 8.031], [2.004, 8.513, 8.032], [4.0, 5.682, 10.033], [-0.013, 5.682, 10.033], [2.011, 7.08, 10.03], [-2.003, 7.08, 10.03], [1.897, 2.752, 12.061], [0.107, 4.333, 12.063], [1.896, 8.429, 12.06], [0.107, 10.01, 12.063], [-3.123, 5.51, 13.678], [-2.89, 7.25, 13.676], [0.89, 5.51, 13.678], [1.123, 7.251, 13.676], [-0.198, 0.772, 14.572], [-0.198, 6.448, 14.572], [2.212, 6.323, 14.578], [-1.801, 6.323, 14.578], [-1.002, 3.552, 14.884], [-1.002, 9.228, 14.884], [1.024, 7.257, 15.441], [1.024, 1.581, 15.441], [0.988, 5.518, 15.445], [-3.025, 5.518, 15.444], [1.021, 8.347, 16.66], [1.021, 2.672, 16.66], [0.993, 4.428, 16.663], [-3.02, 4.428, 16.663], [-0.2, 3.545, 17.546], [-0.2, 9.22, 17.546], [3.018, 6.394, 17.421], [-0.995, 6.394, 17.425], [2.214, 3.554, 17.548], [-1.8, 3.555, 17.548], [1.005, 4.42, 18.402], [-3.008, 4.42, 18.402], [1.01, 2.679, 18.401], [1.01, 8.354, 18.401], [-3.006, 5.526, 19.58], [1.008, 5.526, 19.58], [1.01, 1.574, 19.58], [1.01, 7.25, 19.58], [-0.199, 0.714, 20.447], [-0.199, 6.39, 20.446], [-0.992, 9.237, 20.448], [-0.992, 3.561, 20.448], [-1.796, 6.389, 20.447], [2.217, 6.389, 20.447], [1.01, 1.577, 21.314], [1.01, 7.252, 21.314], [-3.004, 5.527, 21.315], [1.009, 5.527, 21.315], [1.014, 8.358, 22.492], [1.014, 2.683, 22.492], [-3.002, 4.422, 22.493], [1.011, 4.422, 22.492], [-0.194, 9.225, 23.346], [-0.194, 3.549, 23.346], [-0.99, 6.396, 23.466], [3.023, 6.396, 23.464], [-1.793, 3.558, 23.346], [2.22, 3.559, 23.346]]}, "structure_relaxed_in_r2scan": {"lattice_angstrom": [[4.013, 5.676, 0.0], [-4.013, 5.676, 0.0], [-2.002, -2.838, 42.865]], "species": ["B", "B", "B", "B", "B", "B", "B", "B", "Gd", "Gd", "B", "B", "B", "B", "B", "B", "B", "B", "Ge", "Ge", "Ge", "Ge", "Ge", "Ge", "Ge", "Ge", "Ge", "Ge", "Ge", "Ge", "Ge", "Ge", "Ge", "Ge", "Ge", "Ge", "Ge", "Ge", "Ge", "Ge", "Ge", "Ge", "Ge", "Ge", "Ge", "Ge", "Ge", "Ge", "Ge", "Ge", "Ge", "Ge", "Ge", "Ge", "Ge", "Ge", "Ge", "Ge", "Ge", "Ge", "Ge", "Ge", "Ge", "Ge", "Ge", "Ge", "Ge", "Ge", "Ge", "Ge", "Ge", "Ge", "Ge", "Ge", "B", "B", "B", "B", "B", "B", "B", "B", "Gd", "Gd", "B", "B", "B", "B", "B", "B", "B", "B", "B", "B", "Gd", "Gd", "B", "B", "B", "B", "B", "B", "B", "B", "B", "B", "B", "B", "Gd", "Gd", "B", "B", "B", "B", "B", "B", "B", "B", "B", "B", "B", "B", "Gd", "Gd", "B", "B"], "cartesian_positions_angstrom": [[-1.016, 1.595, -18.622], [-0.991, 5.505, -18.621], [-1.016, 7.271, -18.622], [3.022, 5.505, -18.621], [3.024, 4.425, -17.385], [-0.989, 4.425, -17.385], [-1.017, 2.676, -17.385], [-1.017, 8.351, -17.385], [1.002, 6.388, -16.876], [-3.012, 6.388, -16.876], [0.207, 3.484, -16.511], [0.207, 9.16, -16.511], [1.801, 3.616, -16.511], [-2.212, 3.616, -16.511], [-0.883, 10.093, -15.616], [-1.124, 2.681, -15.616], [-1.124, 8.357, -15.616], [-0.883, 4.418, -15.616], [2.126, 7.178, -14.023], [-1.888, 7.178, -14.023], [3.9, 5.588, -14.02], [-0.113, 5.588, -14.02], [2.002, 8.518, -12.0], [2.002, 2.842, -12.0], [0.014, 9.919, -12.001], [0.014, 4.243, -12.001], [-2.003, 7.09, -10.017], [2.01, 7.091, -10.018], [0.003, 5.671, -10.02], [0.002, 11.347, -10.02], [2.007, 2.833, -8.021], [2.007, 8.508, -8.021], [0.001, 4.259, -8.019], [0.002, 9.935, -8.019], [-2.007, 7.095, -6.02], [2.007, 7.095, -6.02], [-4.013, 5.676, -6.02], [0.0, 5.676, -6.02], [0.0, 9.932, -4.013], [0.0, 4.257, -4.013], [-2.007, 8.514, -4.013], [-2.007, 2.838, -4.013], [-2.007, 7.095, -2.007], [2.007, 7.095, -2.007], [-4.013, 5.676, -2.007], [0.0, 5.676, -2.007], [0.0, 9.932, 0.0], [0.0, 4.257, 0.0], [-2.007, 8.514, 0.0], [-2.007, 2.838, 0.0], [-2.007, 7.095, 2.007], [2.007, 7.095, 2.007], [-4.013, 5.676, 2.007], [0.0, 5.676, 2.007], [0.0, 9.932, 4.013], [0.0, 4.257, 4.013], [-2.007, 8.514, 4.013], [-2.007, 2.838, 4.013], [-2.007, 7.095, 6.02], [2.007, 7.095, 6.02], [-4.013, 5.676, 6.02], [0.0, 5.676, 6.02], [-0.0, 9.932, 8.016], [-0.0, 4.257, 8.016], [2.005, 2.838, 8.017], [2.005, 8.514, 8.017], [4.004, 5.684, 9.997], [-0.009, 5.684, 9.997], [2.016, 7.083, 9.996], [-1.998, 7.083, 9.996], [1.892, 2.753, 12.016], [0.118, 4.341, 12.017], [1.892, 8.428, 12.016], [0.119, 10.017, 12.017], [-3.128, 5.517, 13.611], [-2.887, 7.253, 13.611], [0.885, 5.517, 13.611], [1.127, 7.253, 13.611], [-0.204, 0.776, 14.506], [-0.204, 6.452, 14.506], [2.215, 6.32, 14.506], [-1.798, 6.32, 14.506], [-1.002, 3.548, 14.873], [-1.002, 9.224, 14.873], [1.02, 7.262, 15.379], [1.02, 1.586, 15.379], [0.992, 5.512, 15.38], [-3.022, 5.512, 15.38], [1.018, 8.341, 16.616], [1.018, 2.666, 16.616], [0.993, 4.432, 16.617], [-3.02, 4.432, 16.617], [-0.203, 3.545, 17.51], [-0.203, 9.221, 17.51], [3.012, 6.386, 17.472], [-1.001, 6.386, 17.473], [2.214, 3.552, 17.51], [-1.799, 3.552, 17.51], [1.003, 4.426, 18.366], [-3.01, 4.426, 18.366], [1.008, 2.671, 18.365], [1.008, 8.347, 18.365], [-3.007, 5.519, 19.559], [1.007, 5.519, 19.559], [1.005, 1.579, 19.558], [1.006, 7.254, 19.558], [-0.201, 0.711, 20.431], [-0.201, 6.387, 20.43], [-1.0, 9.225, 20.428], [-1.0, 3.549, 20.428], [-1.8, 6.387, 20.43], [2.214, 6.387, 20.43], [1.006, 1.579, 21.302], [1.006, 7.255, 21.302], [-3.006, 5.519, 21.302], [1.007, 5.519, 21.302], [1.009, 8.347, 22.495], [1.01, 2.672, 22.495], [-3.008, 4.427, 22.495], [1.006, 4.427, 22.495], [-0.201, 9.221, 23.35], [-0.201, 3.546, 23.35], [-0.998, 6.387, 23.385], [3.016, 6.387, 23.385], [-1.797, 3.553, 23.35], [2.216, 3.553, 23.35]]}}, {"contact_face": "(110)", "contact_strains_percent": [-2.0, -2.0], "area_angstrom2": 68.3, "formula": "B75Gd18Ge78", "electron_barrier_eV": 0.53, "hole_barrier_eV": 0.12, "interface_energy_J_per_m2": 1.44, "rough_electron_barriers_at_the_semiconductors_upper_and_lower_faces_from_the_field_in_its_middle_eV": [0.6, 0.47], "k_mesh": [4, 4, 1], "largest_force_eV_per_angstrom": 0.066, "relaxation_settled": true, "thickest_mixed_layer_angstrom": 0.0, "contact_atoms": 93, "contact_atoms_over_3.6_angstrom_from_the_semiconductors": 66, "structure_from_the_learned_potential": {"lattice_angstrom": [[4.013, 5.676, 0.0], [-8.027, 5.676, 0.0], [-2.733, 1.107, 40.458]], "species": ["Gd", "Gd", "Gd", "B", "B", "B", "B", "B", "B", "B", "B", "B", "B", "B", "B", "B", "B", "B", "B", "B", "B", "B", "B", "B", "Gd", "Gd", "Gd", "B", "B", "Gd", "Gd", "Ge", "Ge", "Ge", "Ge", "Ge", "Ge", "Ge", "Ge", "Ge", "Ge", "Ge", "Ge", "Ge", "Ge", "Ge", "Ge", "Ge", "Ge", "Ge", "Ge", "Ge", "Ge", "Ge", "Ge", "Ge", "Ge", "Ge", "Ge", "Ge", "Ge", "Ge", "Ge", "Ge", "Ge", "Ge", "Ge", "Ge", "Ge", "Ge", "Ge", "Ge", "Ge", "Ge", "Ge", "Ge", "Ge", "Ge", "Ge", "Ge", "Ge", "Ge", "Ge", "Ge", "Ge", "Ge", "Ge", "Ge", "Ge", "Ge", "Ge", "Ge", "Ge", "Ge", "Ge", "Ge", "Ge", "Ge", "Ge", "Ge", "Ge", "Ge", "Ge", "Ge", "Ge", "Ge", "Ge", "Ge", "Ge", "Gd", "B", "Gd", "B", "Gd", "B", "B", "Gd", "B", "B", "B", "B", "B", "B", "B", "B", "B", "B", "B", "B", "B", "B", "B", "B", "B", "B", "Gd", "Gd", "Gd", "B", "B", "B", "B", "B", "B", "B", "B", "B", "B", "B", "B", "B", "B", "B", "B", "B", "B", "Gd", "Gd", "Gd", "B", "B", "B", "B", "B", "B", "B", "B", "B", "B", "B", "B"], "cartesian_positions_angstrom": [[-5.042, 9.409, -17.609], [-2.442, 1.953, -17.585], [-3.681, 5.568, -17.576], [-0.092, 3.498, -17.515], [-2.002, 9.664, -17.525], [-6.55, 5.491, -17.521], [0.437, 1.987, -17.516], [-1.316, 7.347, -17.424], [-0.767, 5.818, -17.403], [-6.286, 6.976, -16.621], [-2.537, 8.321, -16.589], [0.188, 0.5, -16.603], [0.47, 4.846, -16.578], [-0.847, 8.782, -16.568], [-1.23, 4.383, -16.54], [1.674, 4.871, -15.426], [-5.288, 7.6, -15.452], [3.249, 5.508, -15.409], [-3.698, 8.214, -15.398], [-3.852, 3.431, -15.286], [-2.241, 3.999, -15.271], [1.903, 6.546, -15.203], [-3.975, 6.548, -15.139], [-5.054, 9.386, -14.993], [-1.159, 6.608, -14.795], [0.168, 2.729, -14.776], [-6.235, 4.774, -14.791], [-2.593, 2.342, -14.764], [-3.513, 5.06, -14.709], [2.203, 5.656, -12.927], [-4.425, 7.47, -12.901], [-7.107, 6.63, -12.583], [-0.377, 4.706, -12.394], [-3.959, 4.37, -12.284], [-1.988, 2.915, -12.269], [-1.735, 8.365, -12.158], [-3.614, 9.982, -11.794], [-6.022, 7.122, -10.163], [0.024, 5.635, -10.134], [-3.995, 5.652, -10.106], [-2.002, 1.49, -10.101], [-1.959, 7.1, -10.042], [-3.985, 11.378, -9.831], [1.999, 2.815, -8.079], [-2.008, 2.85, -8.05], [0.016, 4.266, -8.068], [-4.017, 4.278, -8.055], [-1.997, 8.511, -8.027], [-4.026, 9.877, -7.935], [-2.007, 7.095, -6.02], [-6.02, 7.095, -6.02], [2.007, 7.095, -6.02], [-4.013, 5.676, -6.02], [-8.027, 5.676, -6.02], [0.0, 5.676, -6.02], [-4.013, 4.257, -4.013], [-4.013, 9.932, -4.013], [0.0, 4.257, -4.013], [-2.007, 8.514, -4.013], [-6.02, 8.514, -4.013], [-2.007, 2.838, -4.013], [-2.007, 7.095, -2.007], [-6.02, 7.095, -2.007], [2.007, 7.095, -2.007], [-4.013, 5.676, -2.007], [-8.027, 5.676, -2.007], [0.0, 5.676, -2.007], [-4.013, 4.257, 0.0], [-4.013, 9.932, 0.0], [0.0, 4.257, 0.0], [-2.007, 8.514, 0.0], [-6.02, 8.514, 0.0], [-2.007, 2.838, 0.0], [-2.007, 7.095, 2.007], [-6.02, 7.095, 2.007], [2.007, 7.095, 2.007], [-4.013, 5.676, 2.007], [-8.027, 5.676, 2.007], [0.0, 5.676, 2.007], [-4.013, 4.257, 4.013], [-4.013, 9.932, 4.013], [0.0, 4.257, 4.013], [-2.007, 8.514, 4.013], [-6.02, 8.514, 4.013], [-2.007, 2.838, 4.013], [-2.007, 7.095, 6.02], [-6.02, 7.095, 6.02], [2.007, 7.095, 6.02], [-4.013, 5.676, 6.02], [-8.027, 5.676, 6.02], [0.0, 5.676, 6.02], [-4.024, 9.872, 7.986], [-2.032, 2.853, 8.006], [-0.008, 4.241, 8.037], [-3.998, 4.304, 8.046], [-1.966, 8.515, 8.065], [-6.039, 8.462, 8.071], [-4.074, 11.253, 9.981], [1.997, 7.067, 9.971], [-0.027, 5.626, 10.072], [-6.078, 6.998, 10.063], [-3.968, 5.753, 10.036], [-1.991, 7.23, 10.188], [-1.902, 2.687, 12.054], [-4.279, 10.087, 12.12], [-6.043, 8.263, 12.168], [-2.079, 9.017, 12.26], [0.076, 4.128, 12.206], [-3.883, 4.586, 12.2], [-0.192, 6.983, 12.819], [-6.636, 7.524, 14.276], [-3.956, 7.605, 14.501], [-6.193, 5.968, 14.522], [3.072, 5.878, 14.563], [0.562, 4.618, 14.565], [-1.518, 8.734, 14.526], [-2.11, 4.253, 14.552], [-4.941, 4.917, 14.942], [-2.556, 10.046, 15.0], [1.722, 3.418, 15.036], [0.134, 2.866, 15.006], [-1.288, 7.057, 15.084], [0.297, 6.234, 15.164], [-3.927, 5.458, 16.182], [1.37, 7.207, 16.181], [-0.948, 2.337, 16.177], [-2.287, 6.265, 16.232], [-5.264, 9.336, 16.275], [-3.589, 9.842, 16.284], [-2.23, 3.122, 17.024], [-2.667, 4.696, 17.079], [-3.611, 6.91, 17.128], [-1.307, 0.898, 17.136], [-4.103, 8.426, 17.162], [3.255, 5.067, 17.176], [-1.137, 8.68, 17.169], [-6.465, 6.874, 17.115], [0.36, 4.776, 17.28], [-0.984, 2.344, 17.96], [-2.329, 6.112, 17.986], [-3.598, 9.837, 18.019], [1.41, 7.392, 17.952], [-3.939, 5.473, 17.956], [-5.253, 9.324, 18.036], [-1.287, 6.478, 19.181], [-2.564, 10.214, 19.191], [0.064, 2.695, 19.163], [0.374, 7.028, 19.166], [-4.96, 5.131, 19.169], [1.72, 3.262, 19.197], [-0.825, 7.883, 20.068], [-6.198, 5.99, 20.026], [0.496, 4.106, 20.044], [-0.061, 5.601, 20.028], [-5.347, 3.723, 20.069], [-6.745, 7.498, 20.041], [-3.792, 7.695, 19.983], [2.954, 5.797, 20.068], [-2.452, 3.914, 20.062], [0.385, 6.992, 20.91], [-4.97, 5.185, 20.913], [1.717, 3.252, 20.933], [-1.272, 6.448, 20.93], [-2.569, 10.225, 20.916], [0.066, 2.698, 20.909], [-3.966, 5.551, 22.126], [-5.248, 9.31, 22.123], [1.436, 7.332, 22.096], [-2.309, 6.062, 22.139], [-3.592, 9.84, 22.105], [-0.989, 2.353, 22.085]]}, "structure_relaxed_in_r2scan": {"lattice_angstrom": [[4.013, 5.676, 0.0], [-8.027, 5.676, 0.0], [-2.658, 1.183, 40.535]], "species": ["Gd", "Gd", "Gd", "B", "B", "B", "B", "B", "B", "B", "B", "B", "B", "B", "B", "B", "B", "B", "B", "B", "B", "B", "B", "B", "Gd", "Gd", "Gd", "B", "B", "Gd", "Gd", "Ge", "Ge", "Ge", "Ge", "Ge", "Ge", "Ge", "Ge", "Ge", "Ge", "Ge", "Ge", "Ge", "Ge", "Ge", "Ge", "Ge", "Ge", "Ge", "Ge", "Ge", "Ge", "Ge", "Ge", "Ge", "Ge", "Ge", "Ge", "Ge", "Ge", "Ge", "Ge", "Ge", "Ge", "Ge", "Ge", "Ge", "Ge", "Ge", "Ge", "Ge", "Ge", "Ge", "Ge", "Ge", "Ge", "Ge", "Ge", "Ge", "Ge", "Ge", "Ge", "Ge", "Ge", "Ge", "Ge", "Ge", "Ge", "Ge", "Ge", "Ge", "Ge", "Ge", "Ge", "Ge", "Ge", "Ge", "Ge", "Ge", "Ge", "Ge", "Ge", "Ge", "Ge", "Ge", "Ge", "Ge", "Ge", "Gd", "B", "Gd", "B", "Gd", "B", "B", "Gd", "B", "B", "B", "B", "B", "B", "B", "B", "B", "B", "B", "B", "B", "B", "B", "B", "B", "B", "Gd", "Gd", "Gd", "B", "B", "B", "B", "B", "B", "B", "B", "B", "B", "B", "B", "B", "B", "B", "B", "B", "B", "Gd", "Gd", "Gd", "B", "B", "B", "B", "B", "B", "B", "B", "B", "B", "B", "B"], "cartesian_positions_angstrom": [[-5.092, 9.369, -17.647], [-2.47, 1.839, -17.561], [-3.743, 5.587, -17.566], [-0.14, 3.443, -17.535], [-2.049, 9.606, -17.526], [-6.606, 5.433, -17.529], [0.392, 1.93, -17.521], [-1.363, 7.295, -17.423], [-0.815, 5.76, -17.418], [-6.33, 6.912, -16.619], [-2.608, 8.268, -16.599], [0.115, 0.436, -16.625], [0.434, 4.775, -16.599], [-0.894, 8.735, -16.57], [-1.288, 4.315, -16.569], [1.592, 4.836, -15.392], [-5.336, 7.477, -15.401], [3.198, 5.486, -15.378], [-3.742, 8.146, -15.374], [-3.919, 3.38, -15.245], [-2.279, 3.935, -15.25], [1.821, 6.474, -15.085], [-4.019, 6.495, -15.028], [-5.071, 9.353, -14.919], [-1.144, 6.509, -14.79], [0.039, 2.613, -14.785], [-6.255, 4.747, -14.765], [-2.667, 2.31, -14.707], [-3.53, 4.976, -14.642], [2.2, 5.515, -12.856], [-4.417, 7.485, -12.813], [-7.134, 6.69, -12.487], [-0.43, 4.623, -12.33], [-3.943, 4.372, -12.286], [-2.034, 2.819, -12.257], [-1.695, 8.346, -12.151], [-3.527, 9.99, -11.754], [-5.988, 7.11, -10.098], [-0.005, 5.581, -10.098], [-3.965, 5.648, -10.09], [-2.034, 1.436, -10.074], [-1.944, 7.108, -10.02], [-3.965, 11.394, -9.81], [2.009, 2.83, -8.05], [-2.017, 2.836, -8.037], [0.008, 4.24, -8.034], [-4.007, 4.266, -8.039], [-1.998, 8.52, -8.017], [-4.021, 9.884, -7.922], [-2.007, 7.095, -6.02], [-6.02, 7.095, -6.02], [2.007, 7.095, -6.02], [-4.013, 5.676, -6.02], [-8.027, 5.676, -6.02], [0.0, 5.676, -6.02], [-4.013, 4.257, -4.013], [-4.013, 9.932, -4.013], [0.0, 4.257, -4.013], [-2.007, 8.514, -4.013], [-6.02, 8.514, -4.013], [-2.007, 2.838, -4.013], [-2.007, 7.095, -2.007], [-6.02, 7.095, -2.007], [2.007, 7.095, -2.007], [-4.013, 5.676, -2.007], [-8.027, 5.676, -2.007], [0.0, 5.676, -2.007], [-4.013, 4.257, 0.0], [-4.013, 9.932, 0.0], [0.0, 4.257, 0.0], [-2.007, 8.514, 0.0], [-6.02, 8.514, 0.0], [-2.007, 2.838, 0.0], [-2.007, 7.095, 2.007], [-6.02, 7.095, 2.007], [2.007, 7.095, 2.007], [-4.013, 5.676, 2.007], [-8.027, 5.676, 2.007], [0.0, 5.676, 2.007], [-4.013, 4.257, 4.013], [-4.013, 9.932, 4.013], [0.0, 4.257, 4.013], [-2.007, 8.514, 4.013], [-6.02, 8.514, 4.013], [-2.007, 2.838, 4.013], [-2.007, 7.095, 6.02], [-6.02, 7.095, 6.02], [2.007, 7.095, 6.02], [-4.013, 5.676, 6.02], [-8.027, 5.676, 6.02], [0.0, 5.676, 6.02], [-4.03, 9.867, 7.971], [-2.035, 2.846, 8.001], [-0.013, 4.234, 8.028], [-3.996, 4.299, 8.013], [-1.969, 8.527, 8.051], [-6.046, 8.461, 8.071], [-4.072, 11.222, 9.961], [2.011, 7.051, 9.952], [-0.024, 5.625, 10.077], [-6.082, 6.97, 10.05], [-3.95, 5.766, 9.964], [-1.99, 7.259, 10.172], [-1.879, 2.664, 12.029], [-4.281, 10.058, 12.108], [-6.06, 8.234, 12.161], [-2.012, 9.102, 12.206], [0.077, 4.116, 12.256], [-3.802, 4.608, 12.082], [-0.176, 6.979, 12.76], [-6.601, 7.543, 14.246], [-3.889, 7.664, 14.476], [-6.122, 5.957, 14.472], [3.114, 5.908, 14.544], [0.602, 4.64, 14.517], [-1.442, 8.791, 14.474], [-2.154, 4.176, 14.511], [-4.876, 4.868, 14.936], [-2.529, 10.087, 15.011], [1.766, 3.432, 15.003], [0.163, 2.866, 15.0], [-1.261, 7.028, 15.046], [0.39, 6.301, 15.116], [-3.9, 5.463, 16.195], [1.419, 7.236, 16.184], [-0.885, 2.348, 16.226], [-2.246, 6.253, 16.212], [-5.25, 9.338, 16.283], [-3.57, 9.863, 16.291], [-2.188, 3.139, 17.039], [-2.617, 4.712, 17.081], [-3.561, 6.922, 17.119], [-1.291, 0.914, 17.16], [-4.064, 8.444, 17.161], [3.26, 5.073, 17.178], [-1.1, 8.675, 17.129], [-6.471, 6.851, 17.211], [0.331, 4.798, 17.235], [-0.96, 2.352, 18.01], [-2.294, 6.128, 17.997], [-3.581, 9.852, 18.04], [1.436, 7.407, 17.975], [-3.901, 5.489, 17.97], [-5.228, 9.329, 18.049], [-1.262, 6.494, 19.212], [-2.544, 10.236, 19.22], [0.091, 2.712, 19.218], [0.396, 7.052, 19.194], [-4.926, 5.15, 19.196], [1.748, 3.278, 19.229], [-0.803, 7.903, 20.104], [-6.169, 6.011, 20.065], [0.53, 4.129, 20.085], [-0.03, 5.624, 20.058], [-5.329, 3.743, 20.095], [-6.708, 7.521, 20.099], [-3.773, 7.716, 20.102], [2.972, 5.822, 20.068], [-2.444, 3.923, 20.046], [0.42, 7.017, 20.945], [-4.939, 5.197, 20.951], [1.754, 3.287, 20.981], [-1.242, 6.465, 20.968], [-2.541, 10.246, 20.962], [0.099, 2.727, 20.97], [-3.935, 5.567, 22.171], [-5.221, 9.341, 22.186], [1.467, 7.361, 22.148], [-2.274, 6.079, 22.188], [-3.56, 9.866, 22.171], [-0.951, 2.375, 22.158]]}}], "notes_on_the_results": {"notes": ["at electron barriers under 0.28 eV the Fermi level is inside r²SCAN's own conduction band, whose electrons may hold the barrier up", "the search could add or remove atoms at the chemical potentials given, as if from a reservoir, and the interface energy includes what that gained; had the two crystals been their only source, with pure elements left over, the same cells would give 1.88 J/m², or less if those elements reacted in turn"]}, "run_times": ["structure search with the learned potential PET-MAD, 3 runs (126 to 171 atoms): 535 to 1,122 s each on 16 vCPUs (AMD EPYC, Intel Xeon).", "r²SCAN relaxation in our DFT code, 3 runs (126 to 171 atoms): 226 to 3,360 s each on 16 vCPUs (AMD EPYC, Intel Xeon).", "r²SCAN single point in our DFT code, 3 runs (126 to 171 atoms): 344 to 1,201 s each on 16 vCPUs (Intel Xeon)."]}